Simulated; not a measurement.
{"formula": "Y6Zn23", "space_group": "Fm-3m", "property": "pair of antisites", "of": {"defect": "Y and Zn on each other's sites", "charge": 0}, "method": {"name": "r²SCAN supercell, relaxed in a fixed cell", "program": "dft", "known_error": "It wasn't checked against measurement; in our tests larger cells changed it by up to 0.52 eV, and may change it by more where the two atoms aren't neighbours or leave their sites."}, "notes": ["Two nearby atoms of unlike elements, from among Y and Zn, were exchanged in a supercell of 58 atoms that repeats every 8.9 Å, and all atoms were relaxed in the fixed cell.", "An element's sites are numbered in the order in which the structure lists them."], "values": {"energy_to_exchange_two_nearby_atoms_eV": 2.04}, "structure": {"cell": {"a": 12.565}, "sites": [["Y", "24e", 0.2915, 0, 0], ["Zn", "4a", 0, 0, 0], ["Zn", "24d", 0, 0.25, 0.25], ["Zn", "32f", 0.1239, 0.1239, 0.1239], ["Zn", "32f", 0.3277, 0.3277, 0.3277]], "relaxed_in": "r²SCAN", "starting_structure": "a calculated one from the Materials Project"}, "ground_state": {"method": "r²SCAN", "program": "dft", "energy_above_hull_meV_per_atom": 19, "magnetic_order": "none"}, "notes_on_the_results": {"notes": ["The cheapest pair is Y–Zn3 (3.05 Å), whose exchange takes 2.04 eV.", "The mean distance to the atoms that were nearest to each site goes from 3.11 to 3.34 Å with Zn on Y's site (11 Zn and 1 Y, which end at 3.00 to 3.76 Å) and from 2.71 to 2.95 Å with Y on Zn3's site (7 Zn, which end at 2.86 to 3.06 Å). Those atoms are each site's nearest before the swap, and needn't be so afterwards. The distances that shorten by 0.4 Å or more, to under 3.6 Å, are 2 Y–Zn from 3.70 to 3.08 Å, 2 Y–Zn from 3.70 to 3.21 Å and 1 Y–Zn from 4.40 to 3.33 Å. In all, 2 Zn move by 0.7 to 0.9 Å.", "A learned potential (PET-OMat) gave DFT its first guesses, and found no other low minimum by pushing the atoms around this pair, leaving aside any in which it goes back. Also relaxed: Y–Zn1 (3.66 Å), 0.18 eV higher; Y–Zn4 (3.10 Å), 0.92 eV higher. That comparison is only on the relaxation's coarser k-points. A further pair was relaxed only with that potential, which puts Y–Zn2 (3.18 Å) higher, though it can misrank them."]}, "run_times": {"this_property": ["The learned potential PET-OMat, relaxations of a supercell with an antisite pair (58 atoms, 4 defect positions): 70 s on 16 vCPUs (AMD EPYC).", "r²SCAN relaxation in a fixed cell, 4 runs (58 atoms, 25 k-points): from 88 s (5 steps) to 4.7 min (6 steps) on 16 vCPUs, summing to 11 min.", "r²SCAN single point, 2 runs: 17 s (29 atoms, 400 k-points) and 8.9 min (58 atoms, 200 k-points) on 16 vCPUs.", "r²SCAN single point (29 atoms, 50 k-points): 37 s on 4 vCPUs (Intel Xeon).", "Together these used 5.7 vCPU-hours.", "Its runs, timed or not, include those on the perfect crystal."]}}